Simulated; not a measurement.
{"step": "SiHCl3* → SiCl3* + H*", "covered_by": "CH2CHCH2*, 6 in the cell, or 3.8 a nm²", "face": "MnP-type RhSi(011)", "about": "Part of a network of reactions for the thermal atomic layer deposition of RhSi on itself. The slab was cut from the crystal at rev-vdW-DF2's lattice (a = 5.570, b = 3.107, c = 6.393 Å), and is 7.0 Å thick, with its lowest 50% of atoms held and Si outermost. In rev-vdW-DF2 it had the lowest surface energy of 38 endings of 9 low-index faces that aren't polar, each in its smallest cell, at chemical potentials midway between those of the film's equilibria with its two neighbouring solids. In rev-vdW-DF2's tests of this slab with Cl, CO and an adatom, a finer k-mesh than the energies' moved an energy of adsorption by up to 0.02 eV (1.2%), and more held layers by 0.05 eV (3.8%), where the percentages are of those energies' mean size. The film is taken to be this form of the crystal, though it may grow in another, or be amorphous.", "method": "Plane-wave PAW DFT in our DFT code. rev-vdW-DF2 made the structures and vibrations, from starts that learned potentials proposed, and r²SCAN+rVV10, optB88-vdW and RPBE are single points on those structures. optB88-vdW is close kin to rev-vdW-DF2, so their agreement shows little. RPBE has no dispersion, so it binds large fragments too weakly, to the slab and to each other. A star marks what is adsorbed. Energies are electronic, with no zero-point energy unless they say so. PET-MAD ran with D3 dispersion. The slab is Rh48Si48, with its lowest 48 atoms held, in a cell of 1.58 nm² by 25 Å, with a dipole correction. Its k-mesh is 2×2 shifted for structures and 2×2 shifted for energies, which are extrapolated from a Gaussian smearing of 0.2 eV. Each energy had a search for lower electronic states. rev-vdW-DF2's also tested for a magnet, and the other methods have spin only where it found one. In a bond or a structure the slab's atoms are marked (s) and the layer's (l), and z is from the slab's highest atom under the layer alone. Atoms count as bonded within 1.22 times the sum of their covalent radii plus 0.1 Å, and hollows of different stacking aren't told apart. Wavenumbers are with the slab held still, so by the reduced mass the stretch of a bond to one of its atoms is too low, by up to about half where that atom is much the lighter. The layer is held still too, so the stretch of a heavy atom's bond to one of its light atoms can be several times too low. The layer's copies are spectators, and whatever the equation names is added to them. Every structure has that same count, which stay whole on the slab but are arranged anew, and its energy is taken against the layer alone, as its own search arranged it, which needn't be the lowest way. What is added can squeeze the spectators into the rest of a small cell, which can cost more than on a wide face at this coverage. Only a metal atom that is added, bare or in a complex, may bond to spectators, and not if one of its ligands is their like. Any other bond to one counts as another species, and so as another step. Whether such a layer would form, or last at a process's temperature, isn't tested here. Each reactant and product is at its lowest found, in a cell of its own with the whole layer. But SiHCl3* was sought by landing the free molecule, so a lower form may lie behind a barrier. A path may pass through such a form, and the values still count from the given one.", "the_layer_alone_in_rev-vdW-DF2": {"copies_by_their_bonds": {"C to 1 Rh (×2); C to 1 Si": 3, "C to 1 Si": 2, "C to 1 Rh; C to 1 Si (×2)": 1}}, "search": "The learned potential PET-MAD began 18 scans and 40 guesses with the bonds half made, tried tops in 96 further arrangements of the spectators, and refined the lowest. DFT tried 2 of its lowest paths, and a lower one may exist. Moves between sites, of the spectators too, are taken to be faster than the step.", "known_errors": ["Against 15 barriers of small molecules on Ru, Rh, Ir and NiAl, derived from measurements (three are those of functionals that match molecular beams, one of them RPBE), the mean absolute error was 0.41 eV (46% of the mean size) in rev-vdW-DF2, 0.50 (55%) in r²SCAN+rVV10, 0.35 (39%) in optB88-vdW and 0.16 (18%) in RPBE. On average rev-vdW-DF2 put the 7 from the gas 0.56 eV (77%) too low, the 5 splittings on the surface 0.29 eV (31%) too low and the 3 recombinations 0.28 eV (22%) too high. In rev-vdW-DF2, 29 differences between them of over 0.2 eV (0.87 on average) were 58% off, and 86% had the right sign. So rev-vdW-DF2 missed our pass mark (0.2 eV and 25%, with differences under 50% off and 85% right in sign). RPBE met it. Trends between faces are barely tested. No measured case had a halogen, a precursor or a large ligand, or was on Mo or a silicide.", "That check is of clean faces. Among spectators only two values were checked, water's binding among O on Ru and CO's barrier to burning among O on Rh (with 0.44 of a layer, against the measured 0.5), and the mean absolute error was 0.18 eV (20% of the mean size) in rev-vdW-DF2, 0.33 (37%) in r²SCAN+rVV10, 0.18 (21%) in optB88-vdW and 0.27 (30%) in RPBE. These are too few for a pass.", "A lower arrangement may exist. A fragment that is no step's reactant has seldom had such a start.", "Of 161 random states and tops on covered faces, a search twice as long from another seed found one lower by over 0.1 eV for 29 (18%), by 1.12 eV at most, and only a higher one for 25. It found one for 1 of the 2 that had none.", "In 14 random cases with no spin in the narrower cells, VASP's r²SCAN+rVV10 gave the saddles' heights over their two ends within 0.008 eV of this program's on average (1.0% of their mean size), and 0.04 eV at worst."], "outcome": "The top is a saddle that was converged on DFT's forces, with a negative curvature along its mode. DFT relaxations from its two sides gave the structures before and after it. Those could stop at 0.05 eV/Å, so either may be a shelf and no true minimum.", "top_above_the_reactants_eV": {"covered": {"rev-vdW-DF2": 0.55, "r²SCAN+rVV10": 0.53, "optB88-vdW": 0.37, "RPBE": 0.54, "range": "0.18 eV, 36% of their mean size (0.18 eV without RPBE)"}, "clean": {"rev-vdW-DF2": 0.04, "r²SCAN+rVV10": 0.04, "optB88-vdW": 0.08, "RPBE": 0.14}}, "top_above_the_free_molecule_eV": {"covered": {"r²SCAN+rVV10": 0.04, "optB88-vdW": -0.31, "RPBE": 0.51, "signs": "differ"}, "clean": {"rev-vdW-DF2": -0.46, "r²SCAN+rVV10": -0.51, "optB88-vdW": -0.5, "RPBE": 0.37}}, "rise_of_the_top_from_the_clean_face_eV": {"r²SCAN+rVV10": 0.55, "optB88-vdW": 0.19, "RPBE": 0.14, "signs": "agree"}, "rates": {"about": "By transition-state theory, at kT/h over the highest in free energy of the top and the two sides, with no tunnelling, diffusion or count of equivalent paths. Where two fragments meet, a constant is per site, and is to be multiplied by both coverages. The adsorbate's atoms vibrate harmonically on a rigid slab, with imaginary modes and those under 50 cm⁻¹ raised to that, which understates the entropy of what is loosely bound. They leave out the layer's own vibrations and the entropy of its arrangements. The products apart have no energy here, so no rise to them is counted.", "°C": [200, 300, 400], "forward": {"rev-vdW-DF2_zero_point_change_to_the_top_eV": -0.05, "rev-vdW-DF2_prefactor_over_the_top_at_300_°C_per_s": "4.5e+11", "log10_rate_constant_per_s": {"rev-vdW-DF2": [6.3, 7.3, 7.9], "r²SCAN+rVV10": [6.5, 7.4, 8.0], "optB88-vdW": [8.2, 8.8, 9.3], "RPBE": [6.4, 7.3, 8.0], "range": [1.9, 1.5, 1.4], "range_without_RPBE": [1.9, 1.5, 1.4]}}, "from_the_gas": {"about": "Of an ideal gas that is trapped at every collision, and then either leaves or takes this step, on 15 sites a nm². It assumes a free way to where the path begins, which may be a ready hole in the layer, so the real chance may be orders of magnitude lower.", "collisions_per_site_and_s_at_10_Pa": [6900.0, 6300.0, 5800.0], "log10_chance_per_collision_if_the_way_in_is_free": {"rev-vdW-DF2": [-4.8, -4.6, -4.4], "r²SCAN+rVV10": [-4.9, -4.7, -4.5], "optB88-vdW": [-1.2, -1.6, -1.9], "RPBE": [-10.0, -8.9, -8.1], "range": [8.8, 7.3, 6.2], "range_without_RPBE": [3.7, 3.1, 2.6]}}}, "in_rev-vdW-DF2": {"apart": {"SiHCl3*": "it lies clear of the slab"}, "along_the_path": {"before": {"eV_against_the_top_on_the_structures_mesh": -0.17, "parting_Si2–H3_Å": 1.51, "bonded": "no bond to the slab"}, "top": {"eV_against_the_top_on_the_structures_mesh": 0.0, "parting_Si2–H3_Å": 1.57, "bonded": "Si to 1 Rh; H to 1 Rh"}, "after": {"eV_against_the_top_on_the_structures_mesh": -1.35, "parting_Si2–H3_Å": 2.98, "bonded": "Cl to 1 Si; Si to 2 Rh; H to 2 Rh; Cl to 1 Rh"}}, "at_the_top": {"bonds_to_the_slab_Å": {"Si2–Rh(s)": [2.98], "H3–Rh(s)": [1.79]}, "own_bonds_Å": {"Cl1–Si2": 2.08, "Si2–H3": 1.57, "Si2–Cl4": 2.07, "Si2–Cl5": 2.06}, "bader_charge_e": -0.12, "bader_charges_e": {"Cl1": -0.73, "Si2": 2.6, "H3": -0.53, "Cl4": -0.72, "Cl5": -0.74}, "work_function_eV": {"the_layer_alone": 4.11, "with_it": 4.51}, "wavenumbers_cm-1": "87i 45 59 77 87 104 165 189 206 394 425 507 531 1051 1623", "to_the_nearest_spectators_Å": ["Cl1–H(l) 2.64", "Cl5–H(l) 2.65", "Cl4–H(l) 2.75"], "structure_Å": "Cl1 0.00 0.00 2.63; Si2 1.98 0.51 2.24; H3 2.44 -0.48 1.12; Cl4 2.98 -0.13 3.94; Cl5 2.20 2.56 2.37; Rh(s) 2.97 0.01 -0.52; H(l) -1.03 2.35 2.01; H(l) 4.81 2.10 2.41; H(l) 4.59 -1.48 2.17"}}, "notes": ["SiHCl3* is bound differently on the clean face (H to 1 Rh), so the two faces' values are of unlike states.", "Past the top further bonds part, to give SiCl2* + Cl* + H*, so the path doesn't end at the equation's products."], "doubts": ["The barrier to getting through the layer from the gas has no estimate here, and may be what limits this step."], "run_times": ["a search for a fragment's layers with the learned potential PET-MAD (208 atoms): 9,397 s on 16 vCPUs (AMD EPYC).", "anneals by molecular dynamics, and relaxations with a learned potential, and not DFT (144 atoms): 62 s on one shared H100.", "relaxations with a learned potential, and not DFT (144 atoms): 2 s on one shared H100.", "rev-vdW-DF2 relaxation of a slab in our DFT code, 5 runs (144 atoms): 214 to 589 s each on 16 vCPUs (AMD EPYC, Intel Xeon).", "rev-vdW-DF2 single point on a slab in our DFT code, with a search for lower electronic states, 3 runs (144 to 149 atoms): 33 to 558 s each on 16 vCPUs (AMD EPYC, Intel Xeon).", "a search for a fragment's poses with the learned potential PET-MAD (101 atoms): 666 s on 16 vCPUs (AMD EPYC).", "a search for a step's saddles with the learned potential PET-MAD, 2 runs (101 to 149 atoms): 1,610 to 3,039 s each on 16 vCPUs (AMD EPYC).", "a search for a fragment's poses among spectators with the learned potential PET-MAD (149 atoms): 685 s on 16 vCPUs (AMD EPYC).", "rev-vdW-DF2 search for a saddle and its ends in our DFT code, with the learned potential PET-MAD choosing the steps (149 atoms): 1,422 s on 16 vCPUs (AMD EPYC).", "r²SCAN+rVV10 single point on a slab in our DFT code, with a search for lower electronic states, 2 runs (144 to 149 atoms): 156 to 297 s each on 16 vCPUs (AMD EPYC).", "optB88-vdW single point on a slab in our DFT code, with a search for lower electronic states, 2 runs (144 to 149 atoms): 58 to 72 s each on 16 vCPUs (AMD EPYC).", "RPBE single point on a slab in our DFT code, with a search for lower electronic states, 2 runs (144 to 149 atoms): 48 to 50 s each on 16 vCPUs (AMD EPYC, Intel Xeon).", "rev-vdW-DF2 force constants of an adsorbate by finite differences in our DFT code (149 atoms): 867 s on 16 vCPUs (Intel Xeon)."]}